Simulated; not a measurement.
{"formula": "VPd9Zn2", "space_group": "P4/mmm", "property": "magnetic ground state among collinear orders", "method": {"name": "r²SCAN", "program": "dft", "known_error": "On metals of V to Ni other than oxides and halides in our tests, it told rightly whether a magnet has a net moment or is an antiferromagnet in 82 of 96, made strong magnets' net moments 14% too large on average, and gave moments to 13 of 22 that have no magnetic order. Its competing phases and elements may have used any of our builds. Put on one zero, their energies agreed within 0.13 meV per atom in nine of ten, but about one magnetic run in fifty ended in another state."}, "notes": ["The moments are spins alone, and a site's is that within a sphere whose radius is about 0.4 of its atom's shortest bond.", "Plain r²SCAN's moments in the antiferromagnetic metals that we tested were about right where the measured ones are large, but 1 to 2 μB too high where those are about 2 μB or less. Plain r²SCAN also gives moments, small or large, to many metals that have no magnetic order."], "caution": "Some of these results are doubtful; see the notes after them.", "structure": {"cell": {"a": 3.855, "c": 11.709}, "sites": [["V", "1a", 0, 0, 0], ["Pd", "1c", 0.5, 0.5, 0], ["Pd", "2e", 0, 0.5, 0.5], ["Pd", "2h", 0.5, 0.5, 0.3305], ["Pd", "4i", 0, 0.5, 0.1628], ["Zn", "2g", 0, 0, 0.3366]], "relaxed_in": "r²SCAN", "starting_structure": "a calculated one from the Alexandria database"}, "values": {"magnetic_order": "antiferromagnetic", "kind_of_order_is_decided_in_this_method": true, "net_moment_μB_per_formula_unit": 0.0, "site_moments_μB": {"V": [1.45, -1.45]}, "list_of_orders": [{"order": "the ground state's order (spins opposed in all of the V–V pairs at 3.86 Å and all at 11.66 Å)", "energy_meV_per_magnetic_atom": -63}, {"order": "spins opposed in all of the V–V pairs at 3.86 Å and none at 11.66 Å", "energy_meV_per_magnetic_atom": -48}, {"order": "parallel spins (0.9 μB on V)", "energy_meV_per_magnetic_atom": 0}, {"order": "spins opposed in none of the V–V pairs at 3.86 Å and all at 11.66 Å (0.9 μB on V)", "energy_meV_per_magnetic_atom": 6.7}]}, "ground_state": {"method": "r²SCAN", "program": "dft", "energy_above_hull_meV_per_atom": 27}, "notes_on_the_results": {"notes": ["By their coarse meshes of k-points, the list's energies can be several meV off.", "Spins are opposed in all of the V–V pairs at 3.85 Å and in none at 5.45 Å. The spins form alternating (111) layers, 2.7 Å apart.", "This is the lowest state found from seven collinear starts. The list's distances and energies, per V, are from rougher runs with fewer k-points, on the structure relaxed from parallel spins. With the two compared states relaxed and with the full k-points, this state lies 65 meV per V below parallel spins. The list leaves out further states, from +16.3 up."]}}